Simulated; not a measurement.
{"series": "Fluorite oxides with 1 Ba on cation sites and 1 anion vacancy, in a cell of 32 formula units, as a (111) film at -2% strain", "what_changes": "the host", "about": "These values are gathered from the members' own records, and the series may have further members that aren't given here. A pair of members is compared in the methods that have both. The methods disagree on it if two put it in opposite orders, each by more than any stated margin, and it's otherwise too close to tell if one is within that margin. Signs are counted likewise. A percentage is null where the mean size is within the margin. Agreement between methods doesn't show that they're right.", "quantities": [{"quantity": "the tetragonal (P4₂/nmc) phase's energy over that of the polar phase in the film's named orientation, in meV per formula unit"}, {"quantity": "the best-oriented polar phase's energy over that of the polar phase in the film's named orientation, in meV per formula unit"}, {"quantity": "the polar phase's gap, in eV", "methods_and_checks": ["DFT, from structures that the learned potential PET-MAD proposed. Each semilocal functional has its own relaxations, and any other method is a single point on those of r²SCAN+rVV10. A film is a bulk cell, strained from its own composition's stress-free polar phase. The gap counts a defect's level. The nearest checks against measurements follow. The HSE06 gap, against a film of Hf0.5Zr0.5O2: 6% too high on 1 value (mark 10%). This met our marks."], "members": [{"member": "Hf0.5Zr0.5O2"}, {"member": "HfO2"}, {"member": "ZrO2"}], "agreement": {"margin": 0.03, "all methods": {"on_each_member's_sign": {"agree": 3, "disagree": 0}, "on_each_pair's_order": {"agree": 3, "disagree": 0}}}}, {"quantity": "the barrier to uniform reversal across the cation planes, in meV per formula unit"}, {"quantity": "the barrier on the lowest free path found, in meV per formula unit"}, {"quantity": "the polarisation that reverses across the cation planes, in μC/cm²", "methods_and_checks": ["DFT, from structures that the learned potential PET-MAD proposed. Each semilocal functional has its own relaxations, and any other method is a single point on those of r²SCAN+rVV10. A film is a bulk cell, strained from its own composition's stress-free polar phase. The nearest checks against measurements follow, for r²SCAN+rVV10. The polarisation by the tetragonal route, against spontaneous ones inferred from Y-doped HfO2 films: 12% off on 3 values (mark 20%). This met our marks. That polarisation, against √3 times the remanent one of (111) HfO2 films with Ce, Y or Zr: 2.1 times as large on 5 values (mark 20%); the changes are 46% off; 2 of 2 go the right way. This missed our marks. A remanent value counts only the part of a film that is polar and switches."], "members": [{"member": "Hf0.5Zr0.5O2"}, {"member": "HfO2"}, {"member": "ZrO2"}], "agreement": {"margin": 0.3, "all methods": {"on_each_member's_sign": {"agree": 3, "disagree": 0}, "on_each_pair's_order": {"agree": 3, "disagree": 0}}}}]}